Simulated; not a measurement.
{"formula": "La3AuS6", "space_group": "P-1", "property": "Mössbauer parameters", "of": {"nucleus": "197Au"}, "method": {"name": "r²SCAN+rVV10", "program": "dft", "known_error": "Those of linear gold(I) were 11 to 38% too small, and those of square-planar gold(III) up to 1.9 mm/s off, most of all where the measured one is near zero."}, "notes": ["Spin–orbit coupling is left out, which can move the gradients at and beside Au. In our tests it moved some heavy elements' by next to nothing, and Bi's in Bi₂Se₃ by over half.", "The remaining notes are on the crystal's structure and ground state.", "The gap in r²SCAN+rVV10 is typically 20 to 30% too narrow, by our tests."], "values": {"sites": {"Au": {"isomer_shift_mm_per_s": null, "quadrupole_splitting_mm_per_s": 2.15, "Vzz_1e21_V_per_m2": 19.6, "asymmetry": 0.46, "Vzz_axis": "at 90° to its shortest bond (to S)"}}}, "structure": {"cell": {"a": 4.56, "b": 6.852, "c": 8.457, "alpha": 92.13, "beta": 103.13, "gamma": 95.32}, "sites": [["La", "1a", 0, 0, 0], ["La", "2i", 0.3675, 0.4611, 0.7233], ["Au", "1b", 0, 0, 0.5], ["S", "2i", 0.1406, 0.2913, 0.3771], ["S", "2i", 0.1724, 0.8114, 0.307], ["S", "2i", 0.4633, 0.7421, 0.9856]], "relaxed_in": "r²SCAN+rVV10", "starting_structure": "a calculated one from the Open Quantum Materials Database"}, "ground_state": {"method": "r²SCAN+rVV10", "program": "dft", "energy_above_hull_meV_per_atom": 112, "magnetic_order": "none"}, "notes_on_the_results": {"notes": ["The parameters are for atoms at rest. Velocities are for the γ ray of 77.3 keV. The splitting has the sign of eQVzz, for the ground level's tabulated quadrupole moment Q of +547 mb (Stone, IAEA, INDC(NDS)-0833, 2021).", "At Au the isomer shift comes out as +1.57 mm/s.", "By Löwdin's projections in the DFT code, Au's d orbitals hold 9.36 electrons, and dxy + dx²−y² − (dxz + dyz)/2 − dz² is −0.45, with z along the axis of Vzz. These counts move charge from anions to cations, so they compare only between sites with like neighbours, and to about 0.03 electron. A positive imbalance makes Vzz more positive, but uneven p orbitals, which aren't counted, often outweigh it.", "The isomer shift is against a source in Pt, from the density at the nucleus by a straight line that is fitted to the measured shifts of 12 sites. It misses those by nearly a fifth of their range, so the shift isn't given as a value."]}, "run_times": {"this_property": ["r²SCAN+rVV10 single point with electric field gradients (10 atoms, 162 k-points): 26 s on 4 vCPUs (Intel Xeon).", "r²SCAN+rVV10 single point (10 atoms, 162 k-points): 16 s on 16 vCPUs (AMD EPYC).", "Together these used 6.0 vCPU-minutes."]}}